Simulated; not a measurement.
{"formula": "Cu2WS4", "space_group": "P-42m", "property": "orbital make-up of the electronic states", "method": {"name": "r²SCAN+rVV10, with Löwdin's projections of the states", "program": "our DFT code", "known_error": "In our tests on 61 crystals, our DFT code and VASP agreed within 0.05 eV on a centre and 1 point on a share nine times in ten, but another choice of orbitals often changes a share by 10 to 60% of itself, and typically moves a centre by 0.1 eV, or by 0.3 for an early metal's d and 0.7 for a metal's p."}, "notes": ["Our DFT code projects the states on free atoms' orbitals, made orthogonal by Löwdin's method, and our own script averages over energy, so counts and shares are approximate.", "A shell's centre is the mean energy of the middle 80% of its filled states, over all its element's atoms, and its marks are the means around their 10% and 90% points. Its count includes its share of the bonds, so a formally empty shell has one too.", "Energies are from the valence-band top, and states are counted down to −12 eV, or −17 for W 5d and S 3p. A shell may have gaps between its marks, so its centre is a mean and needn't be a level. Weight in a distant band can pull a mark far out, and the centre too.", "The shares of the highest filled and the lowest empty state are means over any states that are degenerate with them. Those within 0.3 eV can differ, since a flatter band nearby can outweigh that state.", "The rest of the states lies in shells that aren't named, such as most elements' outer s, or in no orbital, as between the atoms. Most metals' empty p shells aren't projected on, so their neighbours' counts and shares take in part of that weight.", "These states are calculated without spin–orbit coupling, which would split W 5d.", "The remaining notes are on the crystal's structure and ground state.", "r²SCAN+rVV10 puts Cu's and Ag's filled d levels too high, so such a compound's gap is typically 0.6 to 1.1 eV too narrow, and can close."], "caution": "The crystal's structure or ground state is in some doubt; see the notes after the results.", "values": {"filled_shells": {"Cu 3d": {"electrons_per_atom": 9.6, "centre_eV": -2.48, "lower_mark_eV": -4.3, "upper_mark_eV": -1.0}, "W 5d": {"electrons_per_atom": 4.8, "centre_eV": null, "lower_mark_eV": null, "upper_mark_eV": -1.7}, "S 3p": {"electrons_per_atom": 4.5, "centre_eV": -3.35, "lower_mark_eV": -5.3, "upper_mark_eV": -0.6}}, "shares_within_0.3_eV_of_the_valence_band_top_percent": {"S 3p": 65, "Cu 3d": 32, "W 5d": 1, "the rest": 2}, "shares_within_0.3_eV_of_the_conduction_band_bottom_percent": {"W 5d": 47, "S 3p": 35, "Cu 3d": 9, "the rest": 9}, "shares_of_the_highest_filled_state_percent": {"S 3p": 69, "Cu 3d": 29, "the rest": 2}, "shares_of_the_lowest_empty_state_percent": {"W 5d": 41, "S 3p": 37, "Cu 3d": 10, "the rest": 11}}, "structure": {"cell": {"a": 5.384, "c": 5.188}, "sites": [["Cu", "2e", 0.5, 0, 0], ["W", "1a", 0, 0, 0], ["S", "4n", 0.2394, 0.2394, 0.2487]], "relaxed_in": "r²SCAN+rVV10", "starting_structure": "a calculated one from the Materials Project"}, "ground_state": {"method": "r²SCAN+rVV10", "program": "our DFT code", "energy_above_hull_meV_per_atom": 46, "magnetic_order": "none"}, "notes_on_the_results": {"notes": ["Part of W 5d lies far down, among the s bands, which pull its lower mark down to −9.2 eV, and can pull its centre too, which comes out at −4.02 eV, so neither is given as a value.", "The remaining notes are on the crystal's structure and ground state.", "Another structure of this formula, a measured one (COD 7117863) in space group I-42m, lies 7 meV per atom below the crystal."]}, "run_times": {"this_property": ["Our DFT code, r²SCAN+rVV10 single point with density of states (7 atoms, 5×5×5 k-mesh, 11×11×11 k-mesh for the density of states): 11 s on 16 vCPUs (AMD EPYC)."]}}